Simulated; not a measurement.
{"formula": "Cs4AgAuP2", "space_group": "C2/m", "property": "effective masses", "method": {"name": "r²SCAN+rVV10 without spin–orbit coupling or phonons, as the bare bands' conductivity masses, averaged over each edge's carriers at 300 K", "program": "The DFT code and BoltzTraP2 26.3.1", "known_error": "In our tests against HSE06 with spin–orbit coupling, r²SCAN's mean masses were 8% off for the electrons of 12 semiconductors and 13% off for the holes of nine, which were mostly too light."}, "notes": ["A carrier's mass is the harmonic mean over directions.", "The distance to the next band is the least at one k-point, among the states within 0.1 eV of the edge.", "Spin–orbit coupling on its heavy atoms can change the masses markedly.", "Coordinates of k are in the reciprocal axes of the conventional cell."], "caution": "The crystal's structure or ground state is in some doubt; see the notes after the results.", "values": {"electron_mass_mₑ": 0.38, "electron_masses_by_direction_mₑ": {"at 15° from [101]": 0.32, "at 24° from c": 0.36, "along b": 0.52}, "electron_density_of_states_mass_mₑ": 0.62, "effective_density_of_conduction_states_at_300_K_per_cm3": 1.2e+19, "conduction_bottom_at": "zone-boundary point k = (0.5, 0.5, 0)", "distance_to_the_next_conduction_band_eV": 0.5, "hole_mass_mₑ": 1.3, "hole_masses_by_direction_mₑ": {"along b": 0.81, "at 7° from the normal to the ab plane": 1.4, "at 7° from a": 3.4}, "hole_density_of_states_mass_mₑ": 1.3, "effective_density_of_valence_states_at_300_K_per_cm3": 3.8e+19, "valence_top_at": "Γ", "distance_to_the_next_valence_band_eV": 0.66}, "structure": {"cell": {"a": 7.816, "b": 10.862, "c": 6.333, "beta": 90.23}, "sites": [["Cs", "8j", 0.146, 0.3287, 0.7488], ["Ag", "2a", 0, 0, 0], ["Au", "2c", 0, 0, 0.5], ["P", "4i", 0.2346, 0, 0.747]], "relaxed_in": "r²SCAN+rVV10", "starting_structure": "a calculated one from the Open Quantum Materials Database"}, "ground_state": {"method": "r²SCAN+rVV10", "program": "dft", "energy_above_hull_meV_per_atom": 0, "magnetic_order": "none"}, "notes_on_the_results": {"notes": ["The remaining notes are on the crystal's structure and ground state.", "At its size, the gap in r²SCAN+rVV10 is typically 20 to 40% too narrow, by our tests, and can be under half the real one."]}, "run_times": {"this_property": ["r²SCAN+rVV10 single point with band energies (8 atoms, 36 k-points, bands at 60 k-points): 34 s on 4 vCPUs (Intel Xeon).", "r²SCAN+rVV10 single point with band energies, 5 runs (8 atoms, 36 k-points): from 7 s (bands at 275 k-points) to 18 s (bands at 320 k-points) on 16 vCPUs, summing to 61 s.", "BoltzTraP2, band interpolation and Boltzmann transport (8 atoms, 2 bands, 793 irreducible k-points): 27 s on 4 vCPUs (AMD EPYC).", "Together these used 20 vCPU-minutes."]}}